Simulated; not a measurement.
{"formula": "LiTlPbO4", "space_group": "Imma", "property": "orbital make-up of the electronic states", "method": {"name": "r²SCAN, with Löwdin's projections of the states", "program": "our DFT code", "known_error": "In our tests on 61 crystals, our DFT code and VASP agreed within 0.05 eV on a centre and 1 point on a share nine times in ten, but another choice of orbitals often changes a share by 10 to 60% of itself, and typically moves a centre by 0.1 eV, or by 0.3 for an early metal's d and 0.7 for a metal's p."}, "notes": ["Our DFT code projects the states on free atoms' orbitals, made orthogonal by Löwdin's method, and our own script averages over energy, so counts and shares are approximate.", "A shell's centre is the mean energy of the middle 80% of its filled states, over all its element's atoms, and its marks are the means around their 10% and 90% points. Its count includes its share of the bonds, so a formally empty shell has one too.", "What a shell has below the lowest energy that is counted, as in the 2s bands of N, O and F, is left out, so its count can be short.", "Energies are from the valence-band top, and states are counted down to −12 eV, or −17 for Tl 6s and Pb 6s. A shell may have gaps between its marks, so its centre is a mean and needn't be a level. Weight in a distant band can pull a mark far out, and the centre too.", "The shares of the highest filled and the lowest empty state are means over any states that are degenerate with them. Those within 0.3 eV can differ, since a flatter band nearby can outweigh that state.", "The rest of the states lies in shells that aren't named, such as most elements' outer s, or in no orbital, as between the atoms. At the lowest empty state it is so large that the named shells are a poor description. Most metals' empty p shells aren't projected on, so their neighbours' counts and shares take in part of that weight.", "These states are calculated without spin–orbit coupling, which would split Pb 6p and Tl 6p.", "The remaining notes are on the crystal's structure and ground state.", "The gap in r²SCAN is typically 20 to 30% too narrow, by our tests."], "structure": {"cell": {"a": 6.543, "b": 6.583, "c": 9.321}, "sites": [["Li", "4e", 0, 0.25, 0.6122], ["Tl", "4a", 0, 0, 0], ["Pb", "4c", 0.25, 0.25, 0.25], ["O", "8h", 0, 0.0235, 0.2471], ["O", "8i", 0.2378, 0.25, 0.0164]], "relaxed_in": "r²SCAN", "starting_structure": "a calculated one from the Alexandria database"}, "values": {"filled_shells": {"Tl 6s": {"electrons_per_atom": 0.8, "centre_eV": -4.96, "lower_mark_eV": -5.4, "upper_mark_eV": -4.5}, "Tl 6p": {"electrons_per_atom": 0.7, "centre_eV": -2.58, "lower_mark_eV": -4.4, "upper_mark_eV": -1.2}, "Pb 6s": {"electrons_per_atom": 0.9, "centre_eV": -6.61, "lower_mark_eV": -7.2, "upper_mark_eV": -6.2}, "Pb 6p": {"electrons_per_atom": 0.9, "centre_eV": -3.08, "lower_mark_eV": -4.6, "upper_mark_eV": -1.8}, "O 2p": {"electrons_per_atom": 4.9, "centre_eV": -1.85, "lower_mark_eV": -4.8, "upper_mark_eV": -0.4}}, "shares_within_0.3_eV_of_the_valence_band_top_percent": {"O 2p": 93, "the rest": 7}, "shares_within_0.3_eV_of_the_conduction_band_bottom_percent": {"O 2p": 38, "Pb 6s": 13, "Tl 6s": 11, "Tl 6p": 1, "the rest": 37}, "shares_of_the_highest_filled_state_percent": {"O 2p": 93, "the rest": 7}, "shares_of_the_lowest_empty_state_percent": {"O 2p": 34, "Pb 6s": 13, "Tl 6s": 12, "the rest": 41}}, "ground_state": {"method": "r²SCAN", "program": "our DFT code", "energy_above_hull_meV_per_atom": 24, "magnetic_order": "none"}, "run_times": {"this_property": ["Our DFT code, r²SCAN single point with density of states (14 atoms, 5×5×5 k-mesh, 11×11×11 k-mesh for the density of states): 11 s on 16 vCPUs (AMD EPYC)."]}}